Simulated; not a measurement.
{"formula": "C11H10O4", "space_group": "P-1", "property": "effective masses", "method": {"name": "r²SCAN+rVV10 without spin–orbit coupling or phonons, as the bare bands' conductivity masses, averaged over each edge's carriers at 300 K", "program": "The DFT code and BoltzTraP2 26.3.1"}, "notes": ["A carrier's mass is the harmonic mean over directions.", "The distance to the next band is the least at one k-point, among the states within 0.1 eV of the edge.", "A density-of-states mass gives the effective density of states at 300 K, and can lie under the conductivity mass where a band isn't parabolic.", "Values are capped at 50 mₑ. A heavier mass is only rough, and the interpolation's noise can make it far too light.", "Coordinates of k are in the reciprocal axes of the conventional cell.", "The remaining notes are on the crystal's structure and ground state.", "In a crystal of molecules, the gap in r²SCAN+rVV10 was typically 35 to 45% narrower than by G₀W₀ in our tests."], "values": {"electron_mass_mₑ": 14, "electron_masses_by_direction_mₑ": {"at 4° from a": 5.3, "at 6° from c": 40, "at 6° from the normal to the ac plane": "over 50"}, "electron_density_of_states_mass_mₑ": 10, "effective_density_of_conduction_states_at_300_K_per_cm3": 7.9e+20, "conduction_bottom_at": "zone-boundary point k = (0, 0, 0.5)", "distance_to_the_next_conduction_band_eV": 0.11, "hole_mass_mₑ": 8.3, "hole_masses_by_direction_mₑ": {"at 4° from a": 3.2, "at 3° from c": 20, "at 2° from the normal to the ac plane": "over 50"}, "hole_density_of_states_mass_mₑ": 8.7, "effective_density_of_valence_states_at_300_K_per_cm3": 6.5e+20, "valence_top_at": "zone-boundary point k = (0.5, 0, 0)", "distance_to_the_next_valence_band_eV": 0.02}, "structure": {"cell": {"a": 4.764, "b": 8.86, "c": 11.639, "alpha": 111.36, "beta": 91.62, "gamma": 95.35}, "sites": [["C", "2i", -0.0072, 0.093, 0.3382], ["C", "2i", 0.0018, 0.27, 0.3571], ["C", "2i", 0.2023, 0.0212, 0.7365], ["C", "2i", 0.2348, 0.685, 0.0337], ["C", "2i", 0.2157, 0.049, 0.4072], ["C", "2i", 0.2237, 0.3247, 0.2856], ["C", "2i", 0.2674, 0.2233, 0.1639], ["C", "2i", 0.3798, 0.4773, 0.3388], ["C", "2i", 0.3852, 0.5645, 0.8449], ["C", "2i", 0.4206, 0.4641, 0.7256], ["C", "2i", 0.4645, 0.2822, 0.102], ["H", "2i", 0.0447, 0.344, 0.4554], ["H", "2i", 0.037, 0.7398, 0.0376], ["H", "2i", 0.2067, 0.7078, 0.6709], ["H", "2i", 0.2012, 0.1488, 0.7506], ["H", "2i", 0.152, 0.103, 0.1204], ["H", "2i", 0.2826, 0.6619, 0.1177], ["H", "2i", 0.3679, -0.0115, 0.7858], ["H", "2i", 0.297, 0.3468, 0.6814], ["H", "2i", 0.3506, 0.5532, 0.4336], ["H", "2i", 0.372, 0.8772, 0.4403], ["O", "2i", 0.2146, 0.5349, 0.9286], ["O", "2i", 0.2139, 0.8927, 0.3867], ["O", "2i", 0.3891, 0.1552, 0.4803], ["O", "2i", 0.4616, 0.792, 0.0163]], "relaxed_in": "r²SCAN+rVV10", "starting_structure": "a measured one from the Crystallography Open Database"}, "ground_state": {"method": "r²SCAN+rVV10", "program": "dft", "energy_above_hull_meV_per_atom": 249, "magnetic_order": "none"}, "notes_on_the_results": {"notes": ["Electrons, whose edge lies at the zone-boundary point k = (0, 0, 0.5): 5.29 mₑ at 4° from a, 39.5 at 6° from c and 180 at 6° from the normal to the ac plane, with a harmonic mean of 13.6. Their density-of-states mass, with all bands and valleys, is 9.98 mₑ. At the edge's own wavevector, the next band lies 0.19 eV higher. Among the states within 0.1 eV of the edge, that vertical distance falls to about 0.11 eV.", "Holes, whose edge lies at the zone-boundary point k = (0.5, 0, 0): 3.25 mₑ at 4° from a, 20.5 at 3° from c and 280 at 2° from the normal to the ac plane, with a harmonic mean of 8.33. Their density-of-states mass, with all bands and valleys, is 8.73 mₑ. At the edge's own wavevector, the next band lies 0.08 eV lower. Among the states within 0.1 eV of the edge, that vertical distance falls to about 0.02 eV.", "The remaining notes are on the crystal's structure and ground state.", "Its volume ends 6% smaller than in the measured structure from which it began. The calculation leaves out thermal and zero-point expansion."], "on_the_method": {"known_error": "We have no test on crystals of molecules or on bands as narrow as its electrons' and holes', whose masses depend strongly on the functional, and whose real carriers often hop as small polarons."}}, "run_times": {"this_property": ["r²SCAN+rVV10 single point with band energies, 5 runs (50 atoms, 24 k-points): from 6 s (bands at 1 k-point) to 30 s (bands at 320 k-points) on 16 vCPUs (AMD EPYC), summing to 1.7 min.", "BoltzTraP2, band interpolation and Boltzmann transport (50 atoms, 4 bands, 325 irreducible k-points): 2 s on 4 vCPUs (Intel Xeon).", "Together these used 27 vCPU-minutes."]}}